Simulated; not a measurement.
{"formula": "Y5Rh6In", "space_group": "Immm", "property": "electric field gradients and quadrupole couplings", "method": {"name": "r²SCAN", "program": "dft", "known_error": "In our tests on 74 crystals, 83 quadrupole couplings of various elements lay typically 10% from the measured ones, and within 25% four times in five, though small ones can be far off."}, "notes": ["The gradients are for atoms at rest. Vzz is the tensor's principal value of largest size. A coupling is the size of eQVzz/h, for the isotope's tabulated quadrupole moment Q (Stone, IAEA, INDC(NDS)-0833, 2021). A site's number counts its element's sites in the structure's order.", "Spin–orbit coupling is left out, which can move the gradients at and beside In. In our tests it moved some heavy elements' by next to nothing, and Bi's in Bi₂Se₃ by over half."], "caution": "Some of these results are doubtful; see the notes after them.", "structure": {"cell": {"a": 4.768, "b": 6.788, "c": 14.28}, "sites": [["Y", "2a", 0, 0, 0], ["Y", "4i", 0, 0, 0.3432], ["Y", "4j", 0.5, 0, 0.1703], ["Rh", "4h", 0, 0.2555, 0.5], ["Rh", "8l", 0, 0.2498, 0.1654], ["In", "2d", 0.5, 0, 0.5]], "relaxed_in": "r²SCAN", "starting_structure": "a guess, made by putting other elements into another crystal's structure, and relaxing or resizing it with learned potentials"}, "values": {"sites": {"Y1": {"Vzz_1e21_V_per_m2": 2.45, "asymmetry": 0.43}, "Y2": {"Vzz_1e21_V_per_m2": 0.98, "asymmetry": 0.53}, "Y3": {"Vzz_1e21_V_per_m2": -0.48, "asymmetry": 0.99}, "Rh1": {"Vzz_1e21_V_per_m2": 4.4, "asymmetry": 0.96}, "Rh2": {"Vzz_1e21_V_per_m2": -4.23, "asymmetry": 0.28}, "In": {"Vzz_1e21_V_per_m2": -1.21, "asymmetry": 0.67, "Vzz_axis": "along c", "isotope": "115In", "quadrupole_coupling_size_MHz": 22.6, "highest_NQR_line_MHz": 3.63}}}, "ground_state": {"method": "r²SCAN", "program": "dft", "energy_above_hull_meV_per_atom": 13, "magnetic_order": "none"}, "notes_on_the_results": {"notes": ["At In, a coarser mesh of k-points changes the gradient by 8%.", "By Löwdin's projections, In's p orbital along the axis of Vzz holds 0.77 electrons, and the two across it 0.76 each on average. These counts move charge from anions to cations, so they compare only between sites with like neighbours, and to about 0.03 electron. In our tests an imbalance of under 0.2 electron followed the gradient poorly.", "At Y1, Y2, Y3, Rh1 and Rh2, a coarser mesh of k-points may change the gradient by up to a quarter, or by 0.04 × 10²¹ V/m² where it is small.", "Where the asymmetry is near 1, Vzz's sign and axis say little."]}, "run_times": {"this_property": ["r²SCAN single point with electric field gradients, 2 runs (12 atoms): 11 s (432 k-points) and 17 s (960 k-points) on 16 vCPUs (AMD EPYC).", "r²SCAN single point (12 atoms, 432 k-points): 16 s on 16 vCPUs (AMD EPYC).", "Together these used 12 vCPU-minutes."]}}